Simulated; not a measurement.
{"reaction": "Rh(thd)(C2H4)2 + NH3 → Rh(NH2)(C2H4)2 + Hthd", "what": "Exchange of thd in bis(ethylene)(2,2,6,6-tetramethyl-3,5-heptanedionato)rhodium with NH3, in the gas", "ligands": {"thd": "2,2,6,6-tetramethyl-3,5-heptanedionato", "C2H4": "ethylene", "NH2": "amido"}, "about": "Each species is calculated as one uncharged molecule in vacuum, in its lowest form found, whatever its form in a real solid, liquid or vapour. Molecules are chosen to fill series, and some have never been made.", "series": ["Exchange of X in Rh(C2H4)2X with NH3, in the gas"], "method": {"program": "The DFT code, in Gaussian basis sets, with all electrons and scalar relativity (X2C).", "structures": "Shapes, conformers and spins were searched with the learned potential OrbMol-v2. The lowest few of each spin were then relaxed in PBE0-D3(BJ), which also gave the harmonic vibrations. That used x2c-TZVPPall on C and H, and the energies' basis on other atoms.", "energies": "Single points on those structures, each with a search for lower electronic states, in x2c-TZVPPall (quadruple zeta from K on) with added diffuse functions, and with no counterpoise correction. Open shells are unrestricted, and so is a singlet where that lowers it. Each species has the spin that is lowest in ωB97M-V, which is the main method. ωB97M(2) is a double hybrid. Its second-order term can fail badly for a partly filled d shell, above all in the first row.", "thermal_terms": "An ideal gas at 1 bar, of rigid rotors with PBE0-D3(BJ)'s unscaled harmonic vibrations. The entropy of modes under about 100 cm⁻¹ is damped by Grimme's formula. Only one conformer counts, so entropies and free energies of floppy molecules are rough. All the methods share these terms, and the spin–orbit shift.", "charges_and_bond_orders": "Intrinsic charges and spin populations come from the DFT code's own form of intrinsic atomic orbitals, and bond orders are Wiberg–Mayer indices in similar orbitals.", "spin_orbit_coupling": "Its shift is that of self-consistent two-component PBE0, in a triple-zeta basis with spin–orbit core potentials on heavy atoms. A light degenerate radical has its first-order lowering instead, and a free F, Cl or Br atom has its hydride's shift plus that lowering (an atom's from the DFT code's built-in PBE atom)."}, "check_against_measurements": "This reaction counts as unchecked, as the check had too few cases like it. On 30 measured exchange enthalpies (nearly all the mean, per ligand, of replacing all of a centre's halides, methyls or hydrides with HF or water), ωB97M-V is off by a mean of 5 kJ/mol (11%), and passes the marks that were set beforehand.", "check_of_the_search": "Of 139 random reactions that were searched again, with 2.5 times the effort and other random starts, 0 of 263 species and 2 of 32 saddles came out over 4 kJ/mol lower. The largest fall in a barrier was 41 kJ/mol (13%). The reaction enthalpies moved by a mean of 0.1 kJ/mol (0.04%). That leaves out 1 whose repeat hadn't ended.", "products_less_reactants": {"enthalpy_at_298_K_kJ_per_mol": {"ωB97M-V": 171.6, "PBE0-D3(BJ)": 157.5, "r²SCAN-D4": 164.2, "ωB97M(2)": 180.7}, "agreement": "The 4 values agree on its sign. They span 23 kJ/mol, or 13% of ωB97M-V's.", "its_parts_kJ_per_mol": {"ωB97M-V electronic energy": 176.3, "spin–orbit shift": -0.1, "PBE0-D3(BJ) zero-point energy": -0.8, "heating to 298 K": -3.9}, "PBE0-D3(BJ)_entropy_at_298_K_J_per_mol_K": 60, "ωB97M-V_Gibbs_energy_at_1_bar_kJ_per_mol": {"298 K": 154, "500 K": 140, "700 K": 126}, "D3(BJ)_dispersion's_part_of_PBE0's_value_kJ_per_mol": 14.5}, "barrier": {"path": "One step, in the reactant's spin, in which one molecule of the co-reactant binds to the centre, and passes a hydrogen to the leaving ligand's donor atom. No other mechanism was searched, and one may be faster. Any complex of the two reactants isn't calculated here. Where a Lewis acid meets a base such as NH3 or H2O, the barrier from their complex can be higher by 100 kJ/mol or more.", "no_result": "In 32 tries the learned potential OrbMol-v2 found no saddle point that joins these reactants and products. That doesn't show that there is none."}, "species": [{"species": "Rh(thd)(C2H4)2", "name": "bis(ethylene)(2,2,6,6-tetramethyl-3,5-heptanedionato)rhodium", "formula": "C15H27O2Rh", "spin": "singlet", "spins_tried": ["singlet", "triplet"], "starts_relaxed": {"by the learned potential": 62, "by DFT, until clearly higher": 4}, "in_PBE0-D3(BJ)": {"bonds_to_the_centre": [{"ligand": "thd", "count": 1, "binds": "by 2 of its 2 possible donor atoms", "distances_Å": {"Rh–O": [2.028, 2.029]}, "sum_of_those_bonds'_orders": 0.69, "ligand's_intrinsic_charge_e": -0.5}, {"ligand": "C2H4", "count": 2, "binds": "by 2 of its 2 possible donor atoms", "distances_Å": {"Rh–C": [2.101, 2.101]}, "sum_of_those_bonds'_orders": 1.09, "ligand's_intrinsic_charge_e": -0.1}], "angles_degrees": {"C2H4–Rh–C2H4": [97], "C2H4–Rh–O": [86, 177], "O–Rh–O": [90]}, "centre's_charge_e": {"intrinsic": 0.7, "Bader": 0.72}, "dipole_moment_D": 1.44, "highest_filled_level_eV": -5.95, "orbital_gap_eV": 4.82, "zero_point_energy_kJ_per_mol": 1030.7, "entropy_at_298_K_J_per_mol_K": 622, "strongest_harmonic_infrared_bands_[cm⁻¹,km/mol]": [[1463, 170], [1569, 480], [1628, 493], [3047, 151], [3122, 157]], "atoms_Å": "Rh 0.000 0.000 0.000; C 3.286 3.382 0.291; C 1.845 3.891 0.379; C 1.739 5.221 -0.354; C 1.465 4.095 1.849; C 0.935 2.798 -0.184; O 1.030 1.694 0.430; C 0.101 3.056 -1.275; C -0.772 2.148 -1.880; C -1.633 2.567 -3.073; C -1.433 4.014 -3.501; C -3.098 2.356 -2.681; C -1.279 1.643 -4.242; O -0.942 0.942 -1.530; H 3.395 2.438 0.824; H 3.965 4.114 0.734; H 3.584 3.227 -0.748; H 2.418 5.941 0.110; H 0.731 5.637 -0.299; H 2.022 5.131 -1.404; H 0.439 4.458 1.941; H 1.550 3.160 2.402; H 2.129 4.833 2.304; H 0.133 4.047 -1.688; H -2.080 4.228 -4.353; H -0.404 4.209 -3.811; H -1.694 4.714 -2.705; H -3.273 1.322 -2.387; H -3.377 3.003 -1.847; H -3.745 2.594 -3.527; H -0.237 1.773 -4.543; H -1.431 0.600 -3.969; H -1.912 1.876 -5.102; C -0.553 -1.797 -0.937; C -1.564 -1.401 -0.068; H -0.626 -1.576 -1.997; H 0.104 -2.621 -0.683; H -2.430 -0.869 -0.447; H -1.712 -1.910 0.876; C 0.471 -0.627 1.949; C 1.483 -1.022 1.081; H 0.581 0.277 2.539; H -0.236 -1.349 2.340; H 2.387 -0.429 0.990; H 1.581 -2.059 0.780"}}, {"species": "NH3", "name": "ammonia", "formula": "H3N", "smiles": "N", "spin": "singlet"}, {"species": "Rh(NH2)(C2H4)2", "name": "amidobis(ethylene)rhodium", "formula": "C4H10NRh", "spin": "singlet", "spins_tried": ["singlet", "triplet"], "starts_relaxed": {"by the learned potential": 38, "by DFT, until clearly higher": 5}, "in_PBE0-D3(BJ)": {"bonds_to_the_centre": [{"ligand": "NH2", "count": 1, "distances_Å": {"Rh–N": 1.923}, "bond_order": 0.76, "relaxed_force_constant_N_per_m": 293, "ligand's_intrinsic_charge_e": -0.38}, {"ligand": "C2H4", "count": 1, "binds": "by 2 of its 2 possible donor atoms", "distances_Å": {"Rh–C": [2.116, 2.14]}, "sum_of_those_bonds'_orders": 0.97, "ligand's_intrinsic_charge_e": -0.24}, {"ligand": "C2H4", "count": 1, "binds": "by 2 of its 2 possible donor atoms", "distances_Å": {"Rh–C": [2.044, 2.077]}, "sum_of_those_bonds'_orders": 1.29, "ligand's_intrinsic_charge_e": -0.05}], "angles_degrees": {"C2H4–Rh–C2H4": [99], "C2H4–Rh–N": [93, 166]}, "centre's_charge_e": {"intrinsic": 0.68, "Bader": 0.6}, "dipole_moment_D": 0.91, "highest_filled_level_eV": -6.09, "orbital_gap_eV": 4.56, "zero_point_energy_kJ_per_mol": 351.9, "entropy_at_298_K_J_per_mol_K": 375, "strongest_harmonic_infrared_bands_[cm⁻¹,km/mol]": [[328, 23], [460, 19], [610, 88], [634, 72], [1270, 48]], "atoms_Å": "Rh 0.000 0.000 0.000; N 1.455 -0.433 1.181; H 1.352 -1.051 1.979; H 2.345 -0.659 0.747; C -1.355 1.445 -0.744; C -1.373 0.352 -1.604; H -2.162 1.617 -0.040; H -0.769 2.328 -0.991; H -0.813 0.371 -2.535; H -2.211 -0.336 -1.596; C -0.737 -1.942 0.017; C -1.335 -1.158 1.028; H -1.283 -2.200 -0.882; H 0.054 -2.634 0.282; H -1.025 -1.275 2.062; H -2.351 -0.793 0.907"}}, {"species": "Hthd", "name": "2,2,6,6-tetramethyl-3,5-heptanedione (enol)", "formula": "C11H20O2", "smiles": "CC(C)(C)C(=O)/C=C(\\O)C(C)(C)C", "spin": "singlet"}], "run_times": ["search over shapes, conformers and spins, with the learned potential OrbMol-v2, 4 runs (4 to 45 atoms): 11 to 628 s each on 4 vCPUs (AMD EPYC).", "PBE0-D3(BJ) relaxations and vibrations, in the DFT code, 2 runs (33 to 45 atoms): 122 to 1,394 s each on 16 vCPUs (AMD EPYC).", "single points in four functionals, with PBE0's charges and bond orders, in the DFT code, 2 runs (33 to 45 atoms): 116 to 607 s each on 16 vCPUs (AMD EPYC).", "PBE0-D3(BJ) relaxations and vibrations, in the DFT code (4 atoms): 7 s on 4 vCPUs (AMD EPYC).", "single points in four functionals, with PBE0's charges and bond orders, in the DFT code (4 atoms): 15 s on 4 vCPUs (AMD EPYC).", "PBE0-D3(BJ) relaxations and vibrations, in the DFT code (16 atoms): 394 s on 8 vCPUs (AMD EPYC).", "single points in four functionals, with PBE0's charges and bond orders, in the DFT code (16 atoms): 221 s on 8 vCPUs (AMD EPYC).", "PBE0 single points without and with spin–orbit coupling, in the DFT code (45 atoms): 50 s on 16 vCPUs (AMD EPYC).", "PBE0 single points without and with spin–orbit coupling, in the DFT code, 2 runs (4 to 16 atoms): 3 to 18 s each on 4 vCPUs (AMD EPYC).", "PBE0 single points without and with spin–orbit coupling, in the DFT code (33 atoms): 37 s on 8 vCPUs (AMD EPYC).", "search for the saddle point, with the learned potential OrbMol-v2 (49 atoms): 3,459 s on 4 vCPUs (AMD EPYC)."]}